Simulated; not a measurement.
{"formula": "Gd2Ru2O7", "space_group": "Fd-3m", "property": "Bader charges", "method": {"name": "r²SCAN, with Bader's analysis of the density", "program": "our DFT code", "known_error": "In our tests on over 100 crystals, our DFT code's and VASP's mean charges of an element differed by 0.01 e in the median, and by about 0.3 e at most, in perchlorates, where our DFT code's match a calculation with all the electrons."}, "notes": ["Sites are numbered by element in the order of the structure's list, and are given only where an element's atoms differ by 0.05 e or more.", "A Bader charge is not an oxidation state: in a salt it's usually smaller, and in an alloy it also counts how the atoms share the space.", "Our own script averages the atoms' charges, and gives any maximum of the density on a bond between two like atoms of a non-metal or metalloid to those atoms.", "The remaining notes are on the crystal's structure and ground state.", "r²SCAN can choose the wrong magnetic order, or give one to a crystal that really has none."], "caution": "The crystal's structure or ground state is in some doubt; see the notes after the results.", "values": {"mean_charges_e": {"Gd": 2.18, "Ru": 1.9, "O": -1.17}, "charges_of_unlike_sites_e": {"O1": -1.38, "O2": -1.13}, "mean_basin_volumes_Å3": {"Gd": 13.9, "Ru": 11.1, "O": 12.0}}, "structure": {"origin_choice": 2, "cell": {"a": 10.233}, "sites": [["Gd", "16c", 0, 0, 0], ["Ru", "16d", 0.5, 0.5, 0.5], ["O", "8a", 0.125, 0.125, 0.125], ["O", "48f", 0.416, 0.125, 0.125]], "relaxed_in": "r²SCAN", "starting_structure": "a calculated one from the Materials Project"}, "ground_state": {"method": "r²SCAN", "program": "our DFT code", "energy_above_hull_meV_per_atom": 0, "magnetic_order": "antiferromagnetic", "kind_of_order_is_decided_in_this_method": false}, "notes_on_the_results": {"notes": ["The remaining notes are on the crystal's structure and ground state.", "The magnetic order is undecided, since the states that were compared may fill their orbitals differently.", "In its magnetic order, a distortion shifts atoms by up to 0.02 Å, which is averaged out in the structure that is given.", "Without a U, the gap in r²SCAN of a compound with moments on an open d shell can be several times too narrow.", "The ground state leaves out spin–orbit coupling, which is strong on Ru, and can change or remove the moments, and with them the order and any gap."]}, "run_times": {"this_property": ["Our DFT code, r²SCAN single point with Bader charges (44 atoms, 216 k-points, spin-polarised): 3.1 min on 16 vCPUs (AMD EPYC)."]}}